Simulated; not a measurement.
{"formula": "Y2Ag3SbSe6", "space_group": "C2/m", "property": "orbital make-up of the electronic states", "method": {"name": "r²SCAN, with Löwdin's projections of the states", "program": "our DFT code", "known_error": "In our tests on 61 crystals, our DFT code and VASP agreed within 0.05 eV on a centre and 1 point on a share nine times in ten, but another choice of orbitals often changes a share by 10 to 60% of itself, and typically moves a centre by 0.1 eV, or by 0.3 for an early metal's d and 0.7 for a metal's p."}, "notes": ["Our DFT code projects the states on free atoms' orbitals, made orthogonal by Löwdin's method, and our own script averages over energy, so counts and shares are approximate.", "A shell's centre is the mean energy of the middle 80% of its filled states, over all its element's atoms, and its marks are the means around their 10% and 90% points. Its count includes its share of the bonds, so a formally empty shell has one too.", "Energies are from the valence-band top, and states are counted down to −12 eV, or −17 for Y 4d, Sb 5s, Sb 5p and Se 4p. A shell may have gaps between its marks, so its centre is a mean and needn't be a level. Weight in a distant band can pull a mark far out, and the centre too.", "The shares of the highest filled and the lowest empty state are means over any states that are degenerate with them. Those within 0.3 eV can differ, since a flatter band nearby can outweigh that state.", "The rest of the states lies in shells that aren't named, such as most elements' outer s, or in no orbital, as between the atoms. Most metals' empty p shells aren't projected on, so their neighbours' counts and shares take in part of that weight.", "The d shell of Y is wide enough to take in part of the neighbours' states, so its weight in the filled states can be too high.", "These states are calculated without spin–orbit coupling, which would split Sb 5p and Se 4p.", "The remaining notes are on the crystal's structure and ground state.", "r²SCAN puts Cu's and Ag's filled d levels too high, so such a compound's gap is typically 0.6 to 1.1 eV too narrow, and can close."], "values": {"filled_shells": {"Ag 4d": {"electrons_per_atom": 9.9, "centre_eV": -3.65, "lower_mark_eV": -4.5, "upper_mark_eV": -2.1}, "Y 4d": {"electrons_per_atom": 1.8, "centre_eV": null, "lower_mark_eV": null, "upper_mark_eV": -1.3}, "Sb 5s": {"electrons_per_atom": 1.9, "centre_eV": -8.54, "lower_mark_eV": -12.6, "upper_mark_eV": -1.4}, "Sb 5p": {"electrons_per_atom": 2.4, "centre_eV": null, "lower_mark_eV": null, "upper_mark_eV": -1.9}, "Se 4p": {"electrons_per_atom": 4.8, "centre_eV": -3.01, "lower_mark_eV": -5.0, "upper_mark_eV": -1.1}}, "shares_within_0.3_eV_of_the_valence_band_top_percent": {"Se 4p": 61, "Sb 5s": 13, "Ag 4d": 12, "Y 4d": 9, "Sb 5p": 2, "the rest": 3}, "shares_within_0.3_eV_of_the_conduction_band_bottom_percent": {"Sb 5p": 49, "Se 4p": 17, "Y 4d": 4, "Ag 4d": 1, "the rest": 29}, "shares_of_the_highest_filled_state_percent": {"Se 4p": 61, "Sb 5s": 14, "Ag 4d": 12, "Y 4d": 9, "the rest": 2}, "shares_of_the_lowest_empty_state_percent": {"Sb 5p": 48, "Se 4p": 11, "Y 4d": 5, "Ag 4d": 1, "the rest": 35}}, "structure": {"cell": {"a": 17.581, "b": 4.138, "c": 8.072, "beta": 100.73}, "sites": [["Ag", "2a", 0, 0, 0], ["Ag", "4i", 0.3306, 0, 0.6769], ["Y", "4i", 0.333, 0, 0.1722], ["Sb", "2c", 0, 0, 0.5], ["Se", "4i", 0.1659, 0, 0.5803], ["Se", "4i", 0.1667, 0, 0.0757], ["Se", "4i", 0.5, 0, 0.2495]], "relaxed_in": "r²SCAN", "starting_structure": "a calculated one from the Alexandria database"}, "ground_state": {"method": "r²SCAN", "program": "our DFT code", "energy_above_hull_meV_per_atom": 39, "magnetic_order": "none"}, "notes_on_the_results": {"notes": ["Part of Y 4d lies far down, among the s bands, which pull its lower mark down to −12.0 eV, and can pull its centre too, which comes out at −3.93 eV, so neither is given as a value.", "Part of Sb 5p lies far down, among the s bands, which pull its lower mark down to −11.1 eV, and can pull its centre too, which comes out at −4.53 eV, so neither is given as a value."]}, "run_times": {"this_property": ["Our DFT code, r²SCAN single point with density of states (12 atoms, 196 k-points, 1,372-point k-mesh for the density of states): 66 s on 16 vCPUs (AMD EPYC)."]}}